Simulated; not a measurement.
{"formula": "MgSeO4·H2O", "space_group": "C2/c", "property": "phonon spectrum", "method": {"name": "harmonic phonons by finite displacements in r²SCAN", "program": "The DFT code for the forces and phonopy 4.13 for the interpolation, with our own scripts for the force constants and sums", "known_error": "In our tests of r²SCAN on insulators without moments, the highest optical frequency at Γ, without any longitudinal shift, was typically 1.3% from the measured one (91 crystals) and the entropy at 298 K 1.2% (62), with nine in ten within about 6 and 4%, but one soft polar mode was 30% too low."}, "notes": ["The force constants are from frozen waves at 6 distinct wavevectors, on a superlattice that is at least 10 Å across.", "The LO–TO splitting is from Born charges and ε∞ found by perturbation theory with r²SCAN.", "The optical frequencies at Γ are without the shift of the longitudinal modes.", "The sums over the modes are given whether or not the crystal survives to each temperature, and leave out anharmonicity and thermal expansion.", "An instability between the calculated wavevectors could be missed, as could a weak one to a uniform strain.", "The Debye temperature is that of a Debye spectrum with the same mean frequency, and can lie far from the usual one, which rests on the sound waves.", "Wavevectors q are in the reciprocal axes of the conventional cell. After ≡ comes the shortest equivalent one.", "The remaining notes are on the crystal's structure and ground state.", "The gap in r²SCAN is typically 20 to 30% too narrow, by our tests."], "caution": "Some of these results are doubtful; see the notes after them.", "values": {"has_imaginary_modes": false, "highest_frequency_cm-1": 3360, "optical_frequencies_at_gamma_cm-1": [58, 110, 117, 117, 117, 172, 187, 206, 208, 216, 223, 249, 250, 253, 286, 291, 306, 322, 326, 333, 337, 346, 376, 402, 427, 433, 452, 455, 463, 464, 478, 687, 696, 840, 849, 853, 857, 901, 914, 918, 922, 933, 948, 957, 982, 1626, 1637, 3281, 3286, 3288, 3305], "highest_longitudinal_frequency_at_gamma_cm-1": 3359, "frequencies_at_zone_boundary_cm-1": {"q = (0, 0, 1/2)": [52, 52, 90, 90, 102, 102, 118, 118, 173, 173, 196, 196, 217, 217, 246, 246, 286, 286, 320, 320, 324, 324, 335, 335, 357, 357, 418, 418, 455, 455, 459, 459, 469, 469, 701, 701, 850, 850, 861, 861, 905, 905, 924, 924, 941, 941, 999, 999, 1632, 1632, 3285, 3285, 3296, 3296], "q = (1/2, 1/2, 1/2)": [57, 78, 96, 97, 105, 131, 142, 155, 170, 185, 204, 206, 216, 228, 234, 249, 282, 289, 296, 302, 310, 318, 331, 339, 357, 378, 393, 416, 436, 438, 466, 473, 491, 514, 681, 707, 845, 851, 856, 876, 903, 913, 914, 927, 946, 962, 971, 980, 1634, 1637, 3288, 3290, 3312, 3323], "q = (1/2, 1/2, 0)": [63, 70, 90, 111, 131, 135, 146, 147, 163, 184, 184, 190, 227, 240, 242, 247, 285, 295, 302, 311, 314, 321, 327, 331, 343, 352, 402, 412, 437, 446, 456, 475, 497, 512, 688, 690, 850, 852, 856, 884, 899, 910, 916, 941, 951, 960, 972, 975, 1628, 1642, 3288, 3294, 3306, 3324], "q = (1, 0, 0) ≡ (0, 1, 0)": [83, 93, 101, 127, 130, 136, 145, 163, 172, 183, 193, 202, 214, 236, 255, 256, 268, 275, 290, 302, 305, 310, 334, 341, 344, 402, 408, 422, 444, 447, 464, 465, 477, 479, 686, 693, 842, 854, 856, 863, 905, 920, 923, 937, 948, 960, 963, 970, 1632, 1652, 3282, 3286, 3301, 3316], "q = (1, 0, 1/2) ≡ (0, 1, 1/2)": [96, 96, 115, 115, 141, 141, 154, 154, 160, 160, 203, 203, 230, 230, 252, 252, 284, 284, 299, 299, 301, 301, 336, 336, 346, 346, 434, 434, 447, 447, 455, 455, 481, 481, 689, 689, 856, 856, 862, 862, 909, 909, 920, 920, 958, 958, 970, 970, 1642, 1642, 3284, 3284, 3309, 3309]}, "dispersion_cm-1": {"(ζ, 0, 0)": {"ζ = 0": [0, 0, 0, 58, 110, 117, 117, 117, 172, 197, 206, 210, 216, 223, 249, 253, 268, 286, 306, 307, 322, 326, 334, 345, 351, 376, 402, 427, 433, 452, 455, 463, 463, 529, 687, 699, 849, 853, 857, 901, 910, 914, 918, 930, 933, 948, 982, 1001, 1626, 1637, 3286, 3288, 3305, 3335], "ζ = 1/2*": [74, 79, 101, 109, 123, 132, 137, 151, 163, 163, 190, 211, 220, 227, 242, 245, 279, 297, 302, 309, 313, 319, 336, 345, 350, 356, 399, 405, 440, 443, 445, 481, 492, 518, 688, 690, 851, 851, 859, 879, 907, 909, 930, 931, 945, 960, 967, 988, 1628, 1641, 3285, 3298, 3309, 3325], "ζ = 1": [83, 93, 101, 127, 130, 136, 145, 163, 172, 183, 193, 202, 214, 236, 255, 256, 268, 275, 290, 302, 305, 310, 334, 341, 344, 402, 408, 422, 444, 447, 464, 465, 477, 479, 686, 693, 842, 854, 856, 863, 905, 920, 923, 937, 948, 960, 963, 970, 1632, 1652, 3282, 3286, 3301, 3316]}, "(0, ζ, 0)": {"ζ = 0": [0, 0, 0, 58, 110, 117, 117, 119, 172, 187, 207, 208, 216, 223, 249, 250, 253, 291, 306, 307, 322, 331, 333, 337, 346, 402, 413, 427, 433, 452, 455, 463, 478, 489, 687, 696, 840, 849, 857, 874, 901, 918, 922, 927, 948, 954, 957, 982, 1626, 1643, 3281, 3286, 3288, 3316], "ζ = 1/2*": [43, 72, 98, 99, 106, 129, 141, 155, 163, 168, 196, 196, 223, 233, 245, 258, 262, 296, 299, 309, 314, 322, 327, 335, 340, 395, 409, 427, 451, 451, 456, 465, 477, 482, 686, 695, 841, 851, 857, 868, 906, 917, 922, 931, 947, 959, 963, 971, 1629, 1648, 3281, 3286, 3294, 3316], "ζ = 1": [83, 93, 101, 127, 130, 136, 145, 163, 172, 183, 193, 202, 214, 236, 255, 256, 268, 275, 290, 302, 305, 310, 334, 341, 344, 402, 408, 422, 444, 447, 464, 465, 477, 479, 686, 693, 842, 854, 856, 863, 905, 920, 923, 937, 948, 960, 963, 970, 1632, 1652, 3282, 3286, 3301, 3316]}, "(0, 0, ζ)": {"ζ = 0": [0, 0, 0, 58, 110, 117, 117, 118, 172, 201, 206, 212, 216, 223, 249, 253, 253, 286, 302, 306, 322, 326, 337, 345, 371, 376, 402, 433, 447, 452, 455, 463, 463, 480, 687, 715, 849, 853, 857, 857, 901, 914, 918, 933, 934, 948, 982, 1011, 1626, 1637, 3284, 3286, 3288, 3305], "ζ = 1/4*": [35, 38, 59, 70, 105, 109, 121, 123, 167, 189, 201, 208, 217, 217, 248, 249, 266, 293, 305, 310, 325, 327, 334, 343, 363, 367, 407, 429, 450, 454, 457, 461, 463, 477, 691, 711, 849, 852, 859, 860, 902, 910, 919, 931, 936, 946, 987, 1008, 1628, 1636, 3284, 3286, 3291, 3302], "ζ = 1/2": [52, 52, 90, 90, 102, 102, 118, 118, 173, 173, 196, 196, 217, 217, 246, 246, 286, 286, 320, 320, 324, 324, 335, 335, 357, 357, 418, 418, 455, 455, 459, 459, 469, 469, 701, 701, 850, 850, 861, 861, 905, 905, 924, 924, 941, 941, 999, 999, 1632, 1632, 3285, 3285, 3296, 3296]}}, "density_of_states": {"bin_width_cm-1": 200, "percent_of_modes": [21, 28, 15, 4, 22, 0, 0, 0, 4, 0, 0, 0, 0, 0, 0, 0, 7]}, "mean_frequency_cm-1": 707, "mean_frequency_by_element_cm-1": {"Mg": 312, "H": 1707, "Se": 345, "O": 458}, "debye_temperature_of_the_mean_frequency_K": 1356, "widest_gap_cm-1": 1629, "branch_groups": [{"branches": 34, "range_cm-1": [0, 543], "kinetic_energy_percent": {"O": 66, "Mg": 17, "Se": 14}}, {"branches": 2, "range_cm-1": [681, 736], "kinetic_energy_percent": {"H": 83, "O": 15}}, {"branches": 12, "range_cm-1": [840, 1015], "kinetic_energy_percent": {"O": 58, "H": 32}}, {"branches": 2, "range_cm-1": [1626, 1652], "kinetic_energy_percent": {"H": 94}}, {"branches": 4, "range_cm-1": [3281, 3360], "kinetic_energy_percent": {"H": 94}}], "zero_point_energy_meV_per_atom": 131.5, "vibrational_free_energy_meV_per_atom": {"50 K": 131, "100 K": 130, "200 K": 123, "298 K": 110, "600 K": 42, "1000 K": -96}, "vibrational_entropy_J_per_K_mol_atoms": {"50 K": 1.0, "100 K": 3.7, "200 K": 9.9, "298 K": 15.2, "600 K": 27.6, "1000 K": 38.3}, "isochoric_heat_capacity_J_per_K_mol_atoms": {"50 K": 2.2, "100 K": 6.1, "200 K": 11.7, "298 K": 15.1, "600 K": 19.9, "1000 K": 22.1}, "isochoric_specific_heat_at_298_K_J_per_g_K": 0.733, "mean_on_site_force_constant_N_per_m": {"Mg": 163, "H": 249, "Se": 995, "O": 340}, "rms_displacement_along_one_axis_at_298_K_Å": null, "rms_displacement_along_one_axis_at_0_K_Å": null, "rms_displacement_by_axis_at_298_K_Å": null}, "structure": {"cell": {"a": 6.954, "b": 8.146, "c": 7.629, "beta": 116.55}, "sites": [["Mg", "4c", 0.25, 0.25, 0], ["H", "8f", 0.0807, 0.0514, 0.7026], ["Se", "4e", 0, 0.4162, 0.25], ["O", "4e", 0, 0.8759, 0.25], ["O", "8f", 0.0176, 0.3029, 0.0815], ["O", "8f", 0.2165, 0.4669, 0.8496]], "relaxed_in": "r²SCAN", "starting_structure": "a calculated one from the Materials Project"}, "ground_state": {"method": "r²SCAN", "program": "dft", "energy_above_hull_meV_per_atom": 0, "magnetic_order": "none"}, "notes_on_the_results": {"notes": ["No mode is imaginary at the wavevectors that were calculated. Between them the interpolation dips to 13i cm⁻¹ in a few modes, which is probably its own error. Calculated directly at q = (0, 1/4, 0), where it gave 8i, the lowest mode is 29 cm⁻¹.", "The zone's boundary is listed only where a wave doubles the cell. The softest mode there has 47% of its kinetic energy on O and 45% on Se. O moves furthest.", "The displacements are unsettled and may be far off, and the sums at 50 to 200 K are less sure than the rest, since they rest on the longest waves, which the interpolation makes too soft.", "The dispersion's lines are in the reciprocal axes of the conventional cell, and run from Γ up to the wave that doubles the primitive cell. A point with * is interpolated, which is least sure for the lowest branches, and can make a real mode imaginary. At ζ = 0 the longitudinal modes have their shift for that direction. Here the interpolation may well make the lowest modes too soft."]}, "run_times": {"this_property": ["r²SCAN single point, 34 runs (18 atoms): from 14 s to 22 s (both of those: 64 k-points) on 4 vCPUs (AMD EPYC), summing to 11 min.", "r²SCAN single point, 116 runs: from 8 s (36 atoms, 32 k-points) to 58 s (144 atoms, 12 k-points) on 16 vCPUs (AMD EPYC), summing to 31 min.", "r²SCAN DFPT permittivity and Born charges with their ground state (18 atoms, 48 k-points, further k-points of its own for the field's response): 12 s on 16 vCPUs (AMD EPYC).", "phonopy, phonon spectrum and thermal properties from given force constants (18 atoms): 6 s on 4 vCPUs (AMD EPYC).", "phonopy, phonon density of states from given force constants (18 atoms): 3 s on 4 vCPUs (AMD EPYC).", "phonopy, phonon dispersion from given force constants (18 atoms): 1 s on 4 vCPUs (AMD EPYC).", "Together these used 9.1 vCPU-hours."]}}